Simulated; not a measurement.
{"formula": "CuAlSe2", "space_group": "I-42d", "property": "lattice thermal conductivity", "of": {"temperature_K": 600}, "method": {"name": "the phonons' Boltzmann equation with three-phonon, four-phonon and isotope scattering, and wave-like tunnelling between branches, on forces from r²SCAN", "program": "The DFT code, phono3py 4.13 and FourPhonon 1.3, with our own scripts for the force constants", "known_error": "In our test of r²SCAN near 300 K on 7 crystals with such strongly damped phonons, it was typically a factor of 1.4 from the measured value, and mostly too low."}, "notes": ["The conductivity is a mean over directions, for the perfect lattice as it is at 0 K, whether or not that survives to this temperature.", "The force constants were fitted to the forces in 140 randomly displaced supercells, with Born charges found by perturbation theory with r²SCAN.", "The strongest bonds set the cubic forces' share, which says little of a loosely held atom.", "The carriers' medians are weighted by the heat that each mode carries, and that of the free path needn't be the product of the other two. These medians follow whichever modes still carry the heat, so more scattering can raise them.", "Branches are counted from the lowest at each wavevector.", "The phonons' mesh has 1,210 wavevectors, and a listed mode's share of the heat is that of all its equivalent wavevectors together. The modes nearest Γ also stand for the longer waves that the mesh misses, so their shares, and those of the lowest frequencies, depend on the mesh. The four-phonon rates are sampled at random, so the lifetime and share of a mode that is scattered mostly that way can be far off.", "Tunnelling between branches is in the conductivity, and is left out of the shares of the heat and of the medians. Tunnelling isn't calculated again for any figure in grains, with one isotope or without four-phonon scattering.", "The grains' walls are taken to scatter every phonon.", "Wavevectors q are in the reciprocal axes of the conventional cell.", "The remaining notes are on the crystal's structure and ground state.", "r²SCAN puts Cu's and Ag's filled d levels too high, so such a compound's gap is typically 0.6 to 1.1 eV too narrow, and can close."], "caution": "Some of these results are doubtful; see the notes after them.", "structure": {"cell": {"a": 5.595, "c": 11.046}, "sites": [["Cu", "4a", 0, 0, 0], ["Al", "4b", 0, 0, 0.5], ["Se", "8d", 0.2526, 0.25, 0.125]], "relaxed_in": "r²SCAN", "starting_structure": "a measured one from the Crystallography Open Database"}, "values": {"conductivity_W_per_m_K": 2.5, "conductivity_by_axis_W_per_m_K": {"a": 2.4, "b": 2.4, "c": 2.7}, "isotopically_pure_conductivity_W_per_m_K": 2.5, "conductivity_in_100_nm_grains_W_per_m_K": 1.5, "lattice_thermal_diffusivity_mm2_per_s": 1.3, "isochoric_heat_capacity_MJ_per_m3_K": 1.87, "heat_carriers": {"median_free_path_nm": 62, "median_speed_km_per_s": 2.5, "median_lifetime_ps": 22, "percent_of_heat_capacity_that_carries_half_the_heat": 0.32}, "frequency_below_which_heat_is_carried_cm-1": {"50%": 30, "90%": 73}, "percent_of_heat_by_frequency_cm-1": {"0 to 20": 26, "20 to 40": 40, "40 to 60": 21, "60 to 80": 4, "80 to 100": 2, "100 to 120": 2, "over 120": 4}, "percent_of_heat_by_branch": {"1": 38, "2": 33, "3": 17, "4": 1, "5": 3, "6": 1, "7 to 24": 7}, "modes_that_carry_the_most_heat": [{"branch": 2, "at": "q = (1/11, 0, 0)", "equivalent_wavevectors": 4, "frequency_cm-1": 16, "speed_km_per_s": 2.9, "lifetime_ps": 140, "percent_of_heat": 6.8}, {"branch": 1, "at": "q = (1/11, 0, 1/5)", "equivalent_wavevectors": 8, "frequency_cm-1": 16, "speed_km_per_s": 2.0, "lifetime_ps": 130, "percent_of_heat": 5.4}, {"branch": 3, "at": "q = (1/11, 0, 0)", "equivalent_wavevectors": 4, "frequency_cm-1": 24, "speed_km_per_s": 4.5, "lifetime_ps": 43, "percent_of_heat": 5.1}, {"branch": 1, "at": "q = (1/11, 0, 0)", "equivalent_wavevectors": 4, "frequency_cm-1": 15, "speed_km_per_s": 2.8, "lifetime_ps": 110, "percent_of_heat": 4.8}, {"branch": 2, "at": "q = (0, 0, 1/5)", "equivalent_wavevectors": 2, "frequency_cm-1": 17, "speed_km_per_s": 2.8, "lifetime_ps": 120, "percent_of_heat": 3.2}, {"branch": 1, "at": "q = (0, 0, 1/5)", "equivalent_wavevectors": 2, "frequency_cm-1": 17, "speed_km_per_s": 2.8, "lifetime_ps": 120, "percent_of_heat": 3.2}, {"branch": 3, "at": "q = (1/11, 0, 1/5)", "equivalent_wavevectors": 8, "frequency_cm-1": 40, "speed_km_per_s": 4.6, "lifetime_ps": 14, "percent_of_heat": 3.0}, {"branch": 3, "at": "q = (0, 0, 1/5)", "equivalent_wavevectors": 2, "frequency_cm-1": 27, "speed_km_per_s": 4.4, "lifetime_ps": 45, "percent_of_heat": 3.0}], "heat_capacity_weighted_anharmonic_linewidth_percent_of_frequency": 4.5, "that_linewidth_without_four_phonon_scattering_percent": 2.5, "cubic_forces_at_classical_thermal_displacements_percent_of_harmonic": 29, "four_phonon_percent_of_heat_carrying_phonons_scattering": 26, "tunnelling_percent_of_conductivity": 6}, "ground_state": {"method": "r²SCAN", "program": "dft", "energy_above_hull_meV_per_atom": 0, "magnetic_order": "none"}, "notes_on_the_results": {"notes": ["The conductivity would be 35% higher without four-phonon scattering, and unchanged in the relaxation-time approximation.", "Our own correction for the longest sound waves, which phono3py's mesh samples poorly, gives 17% of the conductivity.", "At 600 K its phonons are strongly damped. Heat then also shifts their frequencies, which is left out, and can change the value by a third or more.", "A separate calculation of its harmonic spectrum, by frozen waves, found no imaginary mode at its own wavevectors."]}, "run_times": {"this_property": ["Drawing of randomly displaced supercells: 1 s on 4 vCPUs (AMD EPYC).", "r²SCAN single point, 54 runs: from 16 s (24 atoms, 32 k-points) to 67 s (40 atoms, 12 k-points) on 16 vCPUs, summing to 21 min.", "r²SCAN single point, 90 runs: from 19 s (24 atoms, 9 k-points) to 61 s (32 atoms, 12 k-points) on 4 vCPUs (AMD EPYC), summing to 53 min.", "r²SCAN DFPT permittivity and Born charges with their ground state (8 atoms, 5×5×5 k-mesh, 6×6×6 k-mesh for the field's response in a reduced basis): 66 s on 16 vCPUs (AMD EPYC).", "phono3py and FourPhonon, phonon Boltzmann transport with three-phonon scattering and randomly sampled four-phonon processes, after a fit of force constants to given forces (8 atoms, 1,210 three-phonon q-points): 3.4 min on 16 vCPUs (Intel Xeon).", "Together these used 10 vCPU-hours."]}}